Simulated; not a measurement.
{"formula": "Ag5Ga3", "space_group": "Immm", "property": "plasma frequency and Fermi velocity", "method": {"name": "r²SCAN", "program": "The DFT code and BoltzTraP2 26.3.1", "known_error": "In our tests on 28 metals, its plasma frequencies missed the measured ones by 13% in the median and were mostly too high, most of all in the magnets Fe and FeSn, at 1.7 and 2.6 times the measured."}, "notes": ["BoltzTraP2 interpolated the bands from 1734 irreducible k-points. The sums over the Fermi surface are at 300 K, without spin–orbit coupling. The plasma frequency is Drude's, unscreened. All electrons are taken to have one mean free path λ, which isn't calculated. Correlations that make electrons heavier are left out."], "values": {"plasma_frequency_eV": 6.58, "rms_fermi_velocity_1e5_m_per_s": 11.6, "resistivity_times_mean_free_path_1e-16_ohm_m2": 13.9, "lowest_plasma_frequency_eV": 5.63, "highest_plasma_frequency_eV": 7.52, "resistivity_times_mean_free_path_along_best_axis_1e-16_ohm_m2": 11.7, "resistivity_times_mean_free_path_along_worst_axis_1e-16_ohm_m2": 17.5}, "structure": {"cell": {"a": 4.584, "b": 4.928, "c": 12.142}, "sites": [["Ag", "2a", 0, 0, 0], ["Ag", "4i", 0, 0, 0.2436], ["Ag", "4j", 0.5, 0, 0.3799], ["Ga", "2c", 0.5, 0.5, 0], ["Ga", "4j", 0.5, 0, 0.128]], "relaxed_in": "r²SCAN", "starting_structure": "a calculated one from the Alexandria database"}, "ground_state": {"method": "r²SCAN", "program": "dft", "energy_above_hull_meV_per_atom": 60, "magnetic_order": "none"}, "notes_on_the_results": {"notes": ["The plasma frequency is 7.52 eV along a, 6.47 along b and 5.63 along c, with a root mean square of 6.58. On their own k-mesh, these sums have 0.21 states per eV and atom at the Fermi level.", "The resistivity times λ is 11.7 × 10⁻¹⁶ Ω m² along a, 13.7 along b and 17.5 along c, with a harmonic mean of 13.9.", "The remaining notes are on the crystal's structure and ground state.", "Another structure of this formula, one from Alexandria in space group Pmm2, lies 7 meV per atom below the crystal."]}, "run_times": {"this_property": ["r²SCAN single point with band energies (8 atoms, 320 k-points, bands at 110 k-points): 14 s on 4 vCPUs (Intel Xeon).", "r²SCAN single point with band energies, 7 runs (8 atoms, 320 k-points): from 10 s (bands at 258 k-points) to 22 s (bands at 867 k-points) on 16 vCPUs, summing to 1.8 min.", "BoltzTraP2, band interpolation and Boltzmann transport, 4 runs (8 atoms, 5 bands): from 10 s (110 irreducible k-points) to 28 s (1,734 irreducible k-points) on 4 vCPUs (Intel Xeon), summing to 60 s.", "Together these used 34 vCPU-minutes."]}}